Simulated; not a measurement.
{"formula": "InAlAs2", "space_group": "P-4m2", "property": "point defect", "of": {"defect": "In vacancy"}, "method": {"name": "HSE06 supercell at one k-point, with the atoms held where r²SCAN+rVV10 left them after a search in PBEsol, and corrected for its size", "program": "VASP 6.6.1, with our DFT code for the band gap and the permittivities, and pydefect 0.10.1 for the correction", "known_error": "This sort of defect wasn't checked systematically, but donors' levels deeper than 0.1 eV were 0.3 eV from measured ones on average, and anion vacancies' 0.5 eV."}, "notes": ["Charges from +3 to −3 were calculated, in a supercell of 48 atoms whose images lie 11.0 Å apart. There, at one mean-value k-point, away from Γ, VASP relaxed 31 defect structures with PBEsol, and then, with r²SCAN+rVV10, the best at each charge that the defect held. A relaxation stops, often at its first step in the second functional, once it is predicted to gain under 4 meV more in the first or 8 meV in the second, and that gain is counted. One that runs out of steps may have up to 50 meV left. The size correction (after Kumagai and Oba) uses a static permittivity of 12.1 to 12.3 by axis.", "At a charge of −1 or above, the vacancy's holes can bond the anions around it in many ways. So further starting structures brought those anions together, or moved one towards the empty site. The most promising new structures, if any, were also relaxed in r²SCAN+rVV10, and count where it finds them clearly lower. A still lower one isn't ruled out.", "The remaining notes are on the crystal's structure and ground state.", "The gap in r²SCAN+rVV10 is typically 20 to 30% too narrow, by our tests."], "caution": "Some of these results are doubtful; see the notes after them.", "values": {"host_band_gap_eV": 1.53, "stable_charges": null, "transition_levels": [{"charges": "+3/+1", "above_valence_band_eV": null, "below_conduction_band_eV": null}, {"charges": "+1/-1", "above_valence_band_eV": null, "below_conduction_band_eV": null}, {"charges": "-1/-2", "above_valence_band_eV": null, "below_conduction_band_eV": null}, {"charges": "-2/-3", "above_valence_band_eV": 1.17, "below_conduction_band_eV": 0.35}]}, "structure": {"cell": {"a": 4.144, "c": 5.875}, "sites": [["In", "1a", 0, 0, 0], ["Al", "1c", 0.5, 0.5, 0.5], ["As", "2g", 0, 0.5, 0.2714]], "relaxed_in": "r²SCAN+rVV10", "starting_structure": "a calculated one, made by putting other elements into a structure from the Materials Project or the Crystallography Open Database and relaxing it with the learned potential PET-OMat"}, "ground_state": {"method": "r²SCAN+rVV10", "program": "our DFT code", "energy_above_hull_meV_per_atom": 12, "magnetic_order": "none"}, "notes_on_the_results": {"notes": ["VASP then ran HSE06 on seven of the defect's structures and on the perfect cell, with the atoms held. Those are the states that were stable in r²SCAN or might become so, and the hybrid hasn't tested any other charge. The valence-band top is the perfect cell's highest level, moved by r²SCAN's step from its k-point to the true top, and the gap of 1.5 eV is HSE06's by our DFT code.", "A hybrid can put a charge's structures and spins in another order than r²SCAN+rVV10 does, and tends to favour bonds between anions. So any other one that r²SCAN+rVV10 had relaxed was to be repeated too, if by r²SCAN+rVV10's differences of energy it would come within 0.2 eV of being stable in HSE06, or within 0.8 eV where it has more such bonds than r²SCAN+rVV10's choice. That added one run, at a charge of 0, but that changes none of the stable states.", "The level (−2/−3) lies 1.17 eV above the valence-band top and 0.35 eV below the conduction-band bottom.", "At a charge of −3, its 4 nearest As (at first 2.61 Å away) move about 0.3 Å inwards. At a charge of −2, with one unpaired electron and 68% of the atoms' spin on two As, its 4 nearest As (at first 2.61 Å away) move about 0.3 Å inwards. At a charge of −1, with two unpaired electrons and 68% of the atoms' spin on four As, its 4 nearest As (at first 2.61 Å away) move about 0.25 Å inwards. At a charge of +1, one As atom nearby moves 2.5 Å, into the empty site, and then has 3 As at 2.48 to 2.53 Å. At a charge of +3, one As atom nearby moves 2.5 Å, into the empty site, and then has 3 As at 2.48 to 2.51 Å.", "Each charge's spin was chosen at a k-point that splits degenerate levels, and in PBEsol unless another came close there, so a higher one may be the true one. At a charge of +1 and +3 it has in effect become As on In's site beside a vacancy of As. No barrier to that change was calculated, so a plain vacancy may persist, with other levels. Only the nearest neighbours are listed, so longer bonds may be left out.", "Separate calculations, on this crystal or similar ones, suggest that, at a charge of +2, +1, 0 or −3, the vacancy may have a lower structure than this search found. So the values that this is estimated to change most aren't given, and others may be off by some tenths of an eV. The other values and notes are for the structures that were found, which may persist behind a barrier that wasn't calculated.", "The remaining notes are on the crystal's structure and ground state.", "Another structure of this formula, one from Alexandria in space group I-42d, lies 12 meV per atom below the crystal."]}, "run_times": {"this_property": ["Our DFT code, r²SCAN single point, 2 runs (4 atoms): 4 s (96 k-points) and 5 s (392 k-points) on 4 vCPUs (AMD EPYC).", "Our DFT code, r²SCAN single point with band energies, 3 runs (4 atoms): from 3 s (96 k-points, bands at 14 k-points) to 5 s (96 k-points, bands at 78 k-points) on 4 vCPUs (AMD EPYC), summing to 12 s.", "Our DFT code, HSE06 single point with band energies (4 atoms, 245 k-points, bands at 4 k-points): 38 s on 16 vCPUs (AMD EPYC).", "Our DFT code, r²SCAN DFPT Γ-point phonons, permittivity and Born charges with their ground state (4 atoms, 216 k-points, 1,000-point k-mesh for the density and further k-points of its own for the field's response): 79 s on 4 vCPUs (Intel Xeon 6975P-C).", "pydefect, finite-size charge corrections, 42 runs: 2 to 3 s each on 4 vCPUs (AMD EPYC), summing to 91 s.", "Its runs, timed or not, include those on the perfect crystal, and the semilocal search for the defect's structures."]}}